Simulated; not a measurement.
{"formula": "Y3Ge7", "space_group": "Cmmm", "property": "surface energy and work function", "of": {"face": "(0 0 1)", "terminations": ["Ge (out of 5 Ge), with Y3Ge2 at 2.06 Å beneath it as cut", "4 Ge (out of 5 Ge), with Y3Ge2 at 2.06 Å beneath it as cut"]}, "method": {"name": "r²SCAN on a slab", "program": "dft", "known_error": "In our r²SCAN tests, work functions were 0.2 eV too low on average and up to 0.7 (37 faces of 16 crystals), and five elements' mean surface energies within 21% of measurement; compounds' are untested."}, "notes": ["The surface stress is rough: in our test on one face of a metal, it went from 0.8 to 1.9 N/m with the mesh and the thickness.", "The cut shares one plane's atoms unevenly between the two sides, and a face that ends in a whole plane can have very different values.", "The cut breaks 23.9 Y–Ge (2.88 to 3.24 Å) and 15.9 Ge–Ge (2.88 to 3.09 Å) bonds per nm², for the two new faces together.", "The slab's two sides differ, so its energy and stress are their means, and any pair of numbers is in the order of the terminations.", "The slab is bare and stoichiometric. A learned potential (PET-OMat) chose its cut and starting positions, from which r²SCAN relaxed it, with its middle held. A reconstruction may have been missed, and no other thickness was tried."], "structure": {"cell": {"a": 4.017, "b": 24.998, "c": 4.121}, "sites": [["Y", "2a", 0, 0, 0], ["Y", "4i", 0, 0.1819, 0], ["Ge", "2c", 0.5, 0, 0.5], ["Ge", "4i", 0, 0.408, 0], ["Ge", "4j", 0, 0.093, 0.5], ["Ge", "4j", 0, 0.2819, 0.5]], "relaxed_in": "r²SCAN", "starting_structure": "a calculated one from the Open Quantum Materials Database", "slab": {"atoms": 30, "thickness_A": 12.4, "surface_cell": {"a": 4.02, "b": 12.66, "gamma": 99.1}}}, "values": {"mean_surface_energy_J_per_m2": 1.02, "work_function_eV": [4.16, 4.77], "mean_tensile_surface_stress_averaged_over_directions_N_per_m": 0.7, "outer_atoms_move_out_from_slab_middle_A": [{"Ge": -0.09}, {"Ge": {"least": -0.06, "greatest": 0.06}}]}, "ground_state": {"method": "r²SCAN", "program": "dft", "energy_above_hull_meV_per_atom": 89, "magnetic_order": "none"}, "notes_on_the_results": {"notes": ["Another cut of this face gives 1.12 J/m², as the mean of its two sides."]}, "run_times": {"this_property": ["The learned potential PET-OMat, first guess at the structure, which DFT may not use (10 atoms): 15 s on 4 vCPUs (Intel Xeon).", "The learned potential PET-OMat, screening and relaxations of candidate slabs, 4 runs (at most 112 atoms): from 35 s (1 face) to 6.3 min (15 faces) on 16 vCPUs, summing to 8.8 min.", "r²SCAN relaxation in a fixed cell, 2 runs (cell with vacuum): 21 s (10 atoms, 81 k-points, 5 steps) and 65 s (20 atoms, 45 k-points, 6 steps) on 4 vCPUs (AMD EPYC 9R45).", "r²SCAN relaxation in a fixed cell, 4 runs (cell with vacuum): from 98 s (30 atoms, 27 k-points, 5 steps) to 2.4 min (60 atoms, 15 k-points, 7 steps) on 16 vCPUs (Intel Xeon), summing to 7.7 min.", "r²SCAN single point (10 atoms, 196 k-points, cell with vacuum): 78 s on 4 vCPUs (Intel Xeon Platinum 8275CL).", "r²SCAN single point, 10 runs: from 35 s (30 atoms, 70 k-points, cell with vacuum) to 2.5 min (60 atoms, 35 k-points, cell with vacuum) on 16 vCPUs, summing to 14 min.", "Together these used 8.3 vCPU-hours.", "These runs were for 6 cuts of its faces together."]}}